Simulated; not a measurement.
{"formula": "Sr4Cu2O7", "space_group": "P2_1/c", "property": "point defect", "of": {"defect": "O vacancy", "site": ["O", "4e", 0.0007, 0.5066, 0.7749]}, "method": {"name": "r²SCAN supercell at one k-point, searched from several starting structures in PBEsol, corrected for its size, and set against HSE06's band edges", "program": "VASP 6.6.1, with our DFT code for the band edges and the permittivity, and pydefect 0.10.1 for the correction", "known_error": "Seven anion vacancies' levels were 0.6 eV from measured ones on average; formation energies were 0.5 eV off for Schottky and Frenkel pairs, nearly all in halides, and a like calculation of neutral oxygen vacancies was 0.8 eV off."}, "notes": ["The remaining notes are on the crystal's structure and ground state.", "In our tests on oxides and fluorides of Cu or Ag that is beyond divalent, the gap in r²SCAN was typically 45 to 65% narrower than HSE06's, which may itself be too wide."], "caution": "Some of these results are doubtful; see the notes after them.", "structure": {"cell": {"a": 6.711, "b": 5.449, "c": 10.74, "beta": 113.7}, "sites": [["Sr", "4e", 0.2876, 0.2247, 0.2051], ["Sr", "4e", 0.2876, 0.7339, 0.4397], ["Cu", "4e", 0.0006, 0.2437, 0.3831], ["O", "2a", 0, 0, 0], ["O", "4e", 0.0007, 0.5066, 0.7749], ["O", "4e", 0.3081, 0.7277, 0.1892], ["O", "4e", 0.3092, 0.2361, 0.4646]], "relaxed_in": "r²SCAN", "starting_structure": "a calculated one from the Materials Project"}, "values": {"host_band_gap_eV": 2.17, "stable_charges": [1, 0], "further_charges_may_be_stable": true, "transition_levels": [{"charges": "+1/0", "above_valence_band_eV": 1.28, "below_conduction_band_eV": 0.89}], "formation_energy_with_fermi_level_at_valence_band_top_eV": {"+2": 0.16, "+1": -0.8, "0": 0.48}, "formation_energy_with_fermi_level_in_mid_gap_eV": 0.28, "growth_for_these_energies": {"chemical_potentials_from_elements_at_0_K_eV": {"O": -0.77}, "in_equilibrium_with": ["solid Sr₂CuO₃ from the Materials Project"]}, "unpaired_electrons": {"+1": 1, "0": 0}, "capture_of_a_carrier": {"charge_before": 0, "captures": "hole", "zero_phonon_line_eV": 1.28, "relaxation_energy_eV": 0.29, "mean_phonon_energy_meV": 45, "huang_rhys_factor": 6.4, "classical_barrier_to_nonradiative_capture_eV": 0.84, "emission_peak_if_radiative_eV": 0.99, "emission_width_at_300_K_eV": 0.32}}, "ground_state": {"method": "r²SCAN", "program": "our DFT code", "energy_above_hull_meV_per_atom": 0, "magnetic_order": "none"}, "notes_on_the_results": {"notes": ["Charges from +2 to 0 were calculated, in a supercell of 104 atoms whose images lie 10.9 Å apart. There, at one mean-value k-point, away from Γ, VASP relaxed eight defect structures with PBEsol, and then, with r²SCAN, the best at each charge that the defect held. A relaxation stops, often at its first step in the second functional, once it is predicted to gain under 4 meV more in the first or 8 meV in the second, and that gain is counted. One that runs out of steps may have up to 50 meV left. The size correction (after Kumagai and Oba) uses a static permittivity of 11.6 to 16.5 by axis. Of three sites it is on the one that is lowest at a charge of +2, by 0.57 and 0.72 eV in PBEsol. Its other charges were started only there, and on another site its levels may differ. Of the four sites that O has, only three were calculated.", "Aligned by the mean electrostatic potential, HSE06's valence-band top lies 0.77 eV below r²SCAN's, and its conduction-band bottom 0.35 eV above r²SCAN's, whose gap is 1.05 eV with the supercell's settings. Unless it is said below, a deep level stays put while those edges move, so its depth changes by that edge's shift.", "At a charge of +1, with one unpaired electron and 47% of the atoms' spin on one Cu, its 2 nearest Cu (at first 1.79 to 2.17 Å away) move about 0.05 Å inwards. At a charge of 0, its 2 nearest Cu (at first 1.79 to 2.17 Å away) move about 0.1 Å inwards.", "By these energies the crystal can't form from O₂ at 1000 K and 1 bar (−1.10 eV for O), so the growth that needs the least of that gas is taken, whether or not it is the best.", "At a charge of 0 the defect can capture a hole from the valence-band top, which frees 1.28 eV. The atoms then move, by 1.5 amu^½ Å in mass-weighted distance, and give 0.29 eV to phonons, so the emission peaks at 0.99 eV. Of that relaxation, 0.10 eV is the correction for the cell's size, mostly for the ions' polarisation beyond it. The motion and its forces are only those within the cell. By the forces that set off that motion, the phonons' mean energy is 45 meV, and so the Huang–Rhys factor is 6.4. That makes the band 0.27 eV wide at half its height in the cold, and 0.32 eV at 300 K. The two states' parabolas cross 0.84 eV up, which is the classical barrier to capture without light. Any error in HSE06's gap passes into these energies. Stiff modes rule the phonons' mean energy, so the Huang–Rhys factor is a lower bound. In our tests in GaN, this method's emission peaks were 0.15 to 0.9 eV too low.", "No run was made at a negative charge, since the search stops where PBEsol shows no level of the defect's own for more electrons, so such a state isn't ruled out.", "With the Fermi level less than 0.80 eV above the valence-band top its energy is below zero, so it would form until it had pushed the Fermi level back.", "At a charge of +2, where it isn't stable, the last carriers may be the band's own, which only so small a cell holds near the defect."]}, "run_times": {"this_property": ["Our DFT code, r²SCAN single point (26 atoms, 36 k-points): 17 s on 4 vCPUs (AMD EPYC).", "Our DFT code, HSE06 single point with band energies (26 atoms, 50 k-points, bands at 5 k-points): 6.5 min on 16 vCPUs (AMD EPYC).", "Our DFT code, r²SCAN single point with band energies (26 atoms, 64 k-points, bands at 4 k-points): 11 s on 16 vCPUs (Intel Xeon).", "Our DFT code, r²SCAN DFPT Γ-point phonons, permittivity and Born charges with their ground state (26 atoms, 72 k-points, further k-points of its own for the field's response): 2.9 min on 16 vCPUs (AMD EPYC).", "pydefect, finite-size charge corrections, 9 runs: 2 to 3 s each on 4 vCPUs (AMD EPYC), summing to 20 s.", "Its runs, timed or not, include those on the perfect crystal, and any on an element, but not those behind its hull of competing phases."]}}